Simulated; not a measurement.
{"formula": "La2PtIn", "space_group": "Cmcm", "property": "Bader charges", "method": {"name": "r²SCAN, with Bader's analysis of the density", "program": "our DFT code", "known_error": "In our tests on over 100 crystals, our DFT code's and VASP's mean charges of an element differed by 0.01 e in the median, and by about 0.3 e at most, in perchlorates, where our DFT code's match a calculation with all the electrons."}, "notes": ["A Bader charge is not an oxidation state: in a salt it's usually smaller, and in an alloy it also counts how the atoms share the space.", "Our own script averages the atoms' charges, and gives any maximum of the density on a bond between two like atoms of a non-metal or metalloid to those atoms.", "Electrons between the atoms, as in an electride, count as an atom's unless the density has a maximum there.", "The values leave out spin–orbit coupling."], "structure": {"cell": {"a": 4.082, "b": 15.395, "c": 7.512}, "sites": [["La", "8f", 0, 0.1381, 0.0057], ["Pt", "4c", 0, 0.3023, 0.25], ["In", "4c", 0, 0.4972, 0.25]], "relaxed_in": "r²SCAN", "starting_structure": "a calculated one from the Alexandria database"}, "values": {"mean_charges_e": {"La": 1.37, "Pt": -1.8, "In": -0.94}, "mean_basin_volumes_Å3": {"La": 24.8, "Pt": 33.0, "In": 35.4}}, "ground_state": {"method": "r²SCAN", "program": "our DFT code", "energy_above_hull_meV_per_atom": 47, "magnetic_order": "none"}, "repeats": [{"of": "Bader's analysis", "report": ["The program critic2 divided VASP's r²SCAN density of our DFT code's structure among the atoms by Bader's method.", "Bader charges, in e, as each element's mean: La +1.36, Pt −1.78 and In −0.93."]}], "run_times": {"this_property": ["Our DFT code, r²SCAN single point with Bader charges (8 atoms, 400 k-points): 35 s on 4 vCPUs (AMD EPYC)."]}}